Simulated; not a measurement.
{"formula": "Mn2Sn(PO4)3", "space_group": "R-3c", "property": "Mössbauer parameters", "of": {"nucleus": "119Sn"}, "method": {"name": "r²SCAN", "program": "dft", "known_error": "In our tests its isomer shifts missed 27 measured ones by 0.12 mm/s on average, and its splittings were typically a quarter off, and too large for tin(II)."}, "notes": ["The parameters are for atoms at rest. Velocities are for the γ ray of 23.87 keV. They are calculated without the U, on the structure and in the magnetic order that r²SCAN+U gave. The splitting has the sign of eQVzz, for the excited level's tabulated quadrupole moment Q of −132 mb (Stone, IAEA, INDC(NDS)-0833, 2021).", "The hyperfine field rests on the calculated magnetic order, leaves out its orbital and dipolar parts, and isn't given as a value. At Sb in Pd₂MnSb it was 15% too large (Phys. Rev. C 13, OSTI 7362589).", "The isomer shift is against CaSnO₃ or SnO₂, from the density at the nucleus by a straight line that is fitted to the measured shifts of 27 sites. How well it ranks similar crystals hasn't been tested.", "Spin–orbit coupling is left out, which can move the gradients at and beside Sn. In our tests it moved some heavy elements' by next to nothing, and Bi's in Bi₂Se₃ by over half.", "The gradients are those of the magnetic state, whose order, uneven filling of the orbitals or slight distortion can give a site a gradient or an asymmetry that the structure's symmetry forbids.", "Where the asymmetry is near 1, the signs and Vzz's axis say little.", "The remaining notes are on the crystal's structure and ground state.", "r²SCAN+U can choose the wrong magnetic order, or give one to a crystal that really has none."], "caution": "The crystal's structure or ground state is in some doubt; see the notes after the results.", "values": {"sites": {"Sn": {"isomer_shift_mm_per_s": 0.03, "quadrupole_splitting_mm_per_s": 0.72, "Vzz_1e21_V_per_m2": -7.75, "asymmetry": 0.87, "Vzz_axis": "at 25° to its shortest bond (to O)", "contact_hyperfine_field_T": null}}}, "structure": {"cell": {"a": 8.71, "c": 20.425}, "sites": [["Mn", "12c", 0, 0, 0.1511], ["Sn", "6b", 0, 0, 0], ["P", "18e", 0.3027, 0, 0.25], ["O", "36f", 0.0012, 0.1716, 0.9277], ["O", "36f", 0.0107, 0.2147, 0.3116]], "relaxed_in": "r²SCAN+U (U = 1.7 eV on Mn)", "starting_structure": "a calculated one from the Alexandria database"}, "ground_state": {"method": "r²SCAN+U", "program": "dft", "energy_above_hull_meV_per_atom": 112, "magnetic_order": "ferromagnetic", "kind_of_order_is_decided_in_this_method": false}, "notes_on_the_results": {"notes": ["At Sn the calculation gives a contact hyperfine field of +23.0 T, counted as positive along the crystal's net spin moment.", "By Löwdin's projections, Sn's valence shell holds 0.82 s and 1.35 p electrons, of which the p orbital along the axis of Vzz holds 0.48 electrons, and the two across it 0.43 each on average. These counts move charge from anions to cations, so they compare only between sites with like neighbours, and to about 0.03 electron. In our tests an imbalance of under 0.2 electron followed the gradient poorly. In a few test crystals an s electron was worth about +3.6 mm/s of shift, and a p electron −0.4.", "The remaining notes are on the crystal's structure and ground state.", "A distortion to a lower symmetry strains the crystal by up to 1.4% and shifts atoms by up to 0.07 Å, which is averaged out in the structure that is given.", "The electrons with a U may settle in several states, and this is the lowest that a search found in this cell.", "The ground state's Fermi level lies about 0.3 eV below a gap of about 1.3 eV, with 2 holes between them for every 36 atoms.", "The crystal comes out as a metal with its U, which suits insulators: a U favours moments, and an order of charges or orbitals that would open a gap can be missed."]}, "run_times": {"this_property": ["r²SCAN single point, 3 runs (36 atoms, spin-polarised): from 30 s (24 k-points) to 2.5 min (192 k-points) on 16 vCPUs (AMD EPYC), summing to 5.0 min.", "r²SCAN single point with electric field gradients, 2 runs (36 atoms, spin-polarised): 67 s (5×5×5 k-mesh) and 2.3 min (6×6×6 k-mesh) on 16 vCPUs (AMD EPYC).", "Together these used 2.2 vCPU-hours."]}}